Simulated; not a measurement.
{"formula": "TlTaS3", "space_group": "Pnma", "property": "relaxed structure and ground state", "method": {"name": "PBEsol", "program": "dft", "in_general": "The crystal is relaxed with density functional theory in a plane-wave PAW code, using PBEsol, a GGA functional, with spin. DFT starts from a learned potential's guess (PET-MAD or PET-OMat) where that lies near the starting structure, and from the starting structure too where the guess goes far. A few collinear magnetic orders are tried wherever a moment survives, and the relaxation keeps the starting symmetry unless such an order lowers it. All this is at 0 K, for perfectly ordered crystals, without zero-point energy, spin–orbit coupling, a Hubbard U or long-range dispersion forces.", "caveats": ["Spin–orbit coupling, which is left out, may narrow or close this gap. In our tests on 202 insulators with thallium, pooled over methods from PBE and r²SCAN to hybrids and G₀W₀, it took 0.15 eV off the gap in the median, and up to 1.0."]}, "values": {"volume_Å3_per_atom": 22.4, "density_g_per_cm3": 7.14, "formation_energy_eV_per_atom": -0.808, "band_gap_eV": 0.23, "least_direct_gap_eV": 0.26, "magnetic_order": "none"}, "structure": {"cell": {"a": 9.139, "b": 3.464, "c": 14.152}, "sites": [["Tl", "4c", 0.0244, 0.25, 0.1726], ["Ta", "4c", 0.3389, 0.25, 0.9307], ["S", "4c", 0.2449, 0.25, 0.7838], ["S", "4c", 0.3137, 0.25, 0.5008], ["S", "4c", 0.4749, 0.25, 0.0995]], "relaxed_in": "PBEsol", "starting_structure": "a measured one from the Crystallography Open Database", "before_relaxation": {"space_group": "Pnma", "cell": {"a": 9.228, "b": 3.503, "c": 14.209}, "sites": [["Tl", "4c", 0.0272, 0.25, 0.1708], ["Ta", "4c", 0.3393, 0.25, 0.9306], ["S", "4c", 0.2454, 0.25, 0.7854], ["S", "4c", 0.3105, 0.25, 0.5015], ["S", "4c", 0.4758, 0.25, 0.1]]}}, "measured": ["Measured at an unlisted temperature: a = 9.228 Å, b = 3.503 Å and c = 14.209 Å (Teske et al., Zeitschrift für anorganische und allgemeine Chemie 628, 1511, 2002; COD 1535386). The relaxed volume is 2.5% smaller. In the measured cell, the relaxed fractional coordinates put every atom within 0.04 Å of its measured place."], "notes_on_the_results": {"notes": ["Relaxed TlTaS₃: space group Pnma, 20 atoms in the primitive cell, 22.40 Å³ per atom, 7.14 g/cm³", "Neighbours: Tl has 8 S at 3.07 to 3.33 Å and 2 Tl at 3.46 Å. Ta has 6 S at 2.25 to 2.69 Å [TaS₆ octahedron, uneven bonds, angles 81 to 99°]. S1 has 1 Ta at 2.25 Å and 4 Tl (2 at 3.07 and 2 at 3.15 Å). S2 has 2 Ta at 2.44 Å (91° apart) and 3 Tl (1 at 3.12 and 2 at 3.33 Å). S3 has 3 Ta (2 at 2.47 and 1 at 2.69 Å) and 1 Tl at 3.26 Å. The shortest Ta–Ta distance is 3.46 Å.", "Formation energy: −0.808 eV per atom, from hcp Tl (space group P6_3/mmc), bcc Ta (space group Im-3m) and orthorhombic S₈ (space group Fddd).", "Magnetism: no moments survive from a start with parallel spins.", "Band gap (PBEsol): 0.23 eV, indirect, from Γ to a point near k = (0.25, 0, 0). At their nearest, the two edges' k-points lie 0.17 Å⁻¹ apart. The least direct gap is 0.26 eV, at a point near k = (0.14, 0, 0). Spin–orbit coupling, which is left out, may narrow or close this gap. In our tests on 202 insulators with thallium, pooled over methods from PBE and r²SCAN to hybrids and G₀W₀, it took 0.15 eV off the gap in the median, and up to 1.0. Here k is in the reciprocal axes of the conventional cell."]}, "run_times": {"this_calculation": ["PBEsol single point, 4 runs (20 atoms): from 9 s (36 k-points, light settings) to 14 s (36 k-points, spin-polarised, light settings) on 4 vCPUs (AMD EPYC), summing to 50 s.", "PBEsol relaxation, 2 runs (20 atoms): 6 s (84 k-points, 2 steps) and 17 s (42 k-points, 8 steps) on 16 vCPUs.", "PBEsol single point with band energies (20 atoms, 60 k-points, bands at 88 k-points): 10 s on 16 vCPUs (AMD EPYC).", "PBEsol single point with band energies, 3 runs (20 atoms, 60 k-points): from 9 s (bands at 7 k-points) to 10 s (bands at 11 k-points) on 4 vCPUs (AMD EPYC), summing to 28 s.", "Together these used 14 vCPU-minutes."]}}